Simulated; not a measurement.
{"formula": "Nb3V3B4", "space_group": "Amm2", "property": "Bader charges", "method": {"name": "r²SCAN, with Bader's analysis of the density", "program": "our DFT code", "known_error": "In our tests on over 100 crystals, our DFT code's and VASP's mean charges of an element differed by 0.01 e in the median, and by about 0.3 e at most, in perchlorates, where our DFT code's match a calculation with all the electrons."}, "notes": ["Sites are numbered by element in the order of the structure's list, and are given only where an element's atoms differ by 0.05 e or more.", "A Bader charge is not an oxidation state: in a salt it's usually smaller, and in an alloy it also counts how the atoms share the space.", "Our own script averages the atoms' charges, and gives any maximum of the density on a bond between two like atoms of a non-metal or metalloid to those atoms.", "Electrons between the atoms, as in an electride, count as an atom's unless the density has a maximum there."], "values": {"mean_charges_e": {"Nb": 1.0, "V": 0.79, "B": -1.35}, "charges_of_unlike_sites_e": {"V1": 1.01, "V2": 0.68}, "mean_basin_volumes_Å3": {"Nb": 12.9, "V": 10.4, "B": 10.7}}, "structure": {"cell": {"a": 3.2, "b": 8.426, "c": 8.379}, "sites": [["Nb", "2a", 0, 0, 0], ["Nb", "4d", 0, 0.1813, 0.3232], ["V", "2a", 0, 0, 0.6421], ["V", "4e", 0.5, 0.2463, 0.5729], ["B", "2b", 0.5, 0, 0.2136], ["B", "2b", 0.5, 0, 0.4375], ["B", "4e", 0.5, 0.1061, 0.8143]], "relaxed_in": "r²SCAN", "starting_structure": "a calculated one from the Alexandria database"}, "ground_state": {"method": "r²SCAN", "program": "our DFT code", "energy_above_hull_meV_per_atom": 30, "magnetic_order": "none"}, "run_times": {"this_property": ["Our DFT code, r²SCAN single point with Bader charges (10 atoms, 800 k-points): 48 s on 4 vCPUs (AMD EPYC)."]}}